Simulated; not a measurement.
{"film": "amorphous In–Ga–Zn oxide (In:Ga:Zn = 10:1:1)", "defect": "one added H", "series": "Added H atoms in amorphous In–Ga–Zn oxide (In:Ga:Zn = 10:1:1), from site to site", "method": "Plane-wave PAW DFT in our DFT code, at the one k-point (¼, ¼, ¼) and at the film's own fixed lattice. r²SCAN found the structures, with the middle of a smooth cutoff at 330 eV in the searches and then at 540 eV. HSE06, DD-PBE0 and HISS are single points at those structures, at 510 eV. DD-PBE0 has 1/ε∞ = 0.25 of exact exchange, by the film's calculated ε∞, and HISS is a double range-separated hybrid. An even number of electrons was relaxed without spin, and then tested for a lower magnetic state in r²SCAN, but in the hybrids only at saddles with a narrow gap. \"HSE06, relaxed\" is no single point, but has each structure converged again in HSE06. At each charge DFT relaxed starting structures about the site, and for a full shell that stayed there a learned potential proposed more. The lowest form at the site was taken, which needn't be the lowest in the cell. Where hops were searched, it then settled, step by step, into any lower minimum that it reaches with its electrons kept, either over less than 0.2 eV or, if that minimum is no hop away, by a way no higher than its lowest hop. Values are for the settled form unless they say otherwise. H was searched throughout one sphere, of radius 3.5 Å about an O, so its forms lie at different places. At +1 it's a hydroxyl. At −1 it was searched as H⁻ on metal, and separately as a hydroxyl beside two electrons that metals trap within 4.2 Å of the H, and a level takes the lower of those in each method unless it says otherwise. That second search mostly began by drawing two metals together as the O between them made way. It had no learned potential, hops or settling, so how fast its form arises is unknown, and charge 0 wasn't started from it. A hop moves an O or H by over 1.5 Å to another site, or changes what an H is bonded to. It keeps any trapped electrons at every minimum and saddle on its way, and in r²SCAN has a barrier back of at least 0.15 eV. Its barrier is r²SCAN's highest saddle over the start, with no zero-point energy or correction for images. Where it has several, those within 0.1 eV of that one were tested too, and some lower ones, as where its prefactor is large. Its rate adds the waiting time over any of them that lengthens the wait by a quarter or more in some method. An untested one may still be the slowest. A rate is along that one way, and counts no time in any minimum but the start. A hop's end may fall further. A single hop may be undone, so these aren't the activation energies of diffusion. Climbing-image nudged elastic bands (NEBs) ran towards the likeliest neighbouring minima. A saddle was sought at each hump, and any that converged was relaxed down both sides, until saddles, or NEBs with no hump, joined the two ends, or a few rounds had run. The lowest hops found are given, with each sort of end in turn. Rates are from harmonic transition-state theory with quantum modes and no thermal expansion, times Skodje and Truhlar's tunnelling factor for a parabolic barrier. A prefactor is one saddle's rate divided by exp(−barrier/kT), so it includes the zero-point energy, which the barrier leaves out. Every method's rate has r²SCAN's prefactor, in which any other mode within 15 cm⁻¹ of zero counts as 15. The modes are the whole cell's, at the lower cutoff. Structures and charges are r²SCAN's. In, Ga and Zn count as bonded to O within 2.65, 2.35 and 2.5 Å, and to H within 2.45, 2.2 and 2.25. A bond to O is broken or made if it passes that by 0.15 Å on both sides. Coordinates are in Å from the O, the vacant site, the H or the middle of two H.", "film's_making": "The film is modelled by 7 cubic, periodic and stoichiometric cells of 177 atoms, with no surface and no hydrogen of their own. A learned potential cooled each from a melt, at 30 K/ps from 1,900 to 700 K, at no pressure. Most compositions were cooled more slowly, but those like this one then tend to crystallise. 1 more of this film's cells was dropped for beginning to crystallise. r²SCAN relaxed the cells to zero pressure, though a cube keeps a shear stress of about 1 GPa, and aged them: it put a vacancy (neutral, and +2) or a proton at each O, or a hydride beside each metal atom, relaxed, undid that and relaxed again, and kept any form that was over 0.04 eV lower with no O–O or metal–metal bond. A wider search can still find lower ones. A sputtered or ALD film isn't made so, and its structure may differ.", "known_errors": "At 34 sites r²SCAN's search was repeated with twice the effort and another seed. Of their 50 lowest barriers, 37 stayed within 0.05 eV. The rest moved by a median of 24%, and three several-fold, mostly as the defect began in another form. At the full cutoff and with opposite finite differences, 12 hops' r²SCAN prefactors moved by 0.08 of a decade (root mean square; 20%), but the harmonic approximation itself wasn't tested. Converged again in cells eight times as large, in r²SCAN at the lower cutoff, 61 barriers moved by 0.10 eV (root mean square; 12% of their mean), and most where the defect rearranges the film widely. Nine more had saddles whose filled level lay over r²SCAN's conduction edge or within 0.3 eV of it, and at least four of those ionised. Even with their electrons kept at the defect, the nine fell by 25% on average (17% in HSE06 at those structures), and two by over 75%. At the same structures, 31 r²SCAN barriers differed in VASP by 0.05 eV (root mean square; 6%). Against the RPA at the same structures, 36 barriers of defects with H were on average 12% lower in r²SCAN, and 7 to 8% in HSE06 and DD-PBE0, while HISS's scattered by 12%. For 24 of bare vacancies, the root mean square difference was 5% in HSE06 and DD-PBE0, 10% in r²SCAN and 14% in HISS. ", "lab_check": "We found no measurement of single hops in a film, or of H⁻'s, so only H⁺'s long-range diffusion was tested. For H⁺ in crystalline In₂O₃, HSE06's diffusivity at 450 °C was 6 times the measured one, within our bar of 30 times, but its activation energy was 44% (0.21 eV) too high, which misses our bar of 25%. In amorphous InGaZnO₄, HSE06's diffusivity (a geometric mean of eight cells) was off from four measured ones by a factor of 12 (from the logarithms' root mean square), within the bar of 30, being about 12 times too low at 100 °C and 19 times too high at 400. Its activation energy was 54% (0.44 eV) over the slope through those four, which misses the bar of 25%, and the other methods' were 46 to 68% over. The search was widened after the first comparison, in which HSE06 had a factor of 14 and 61%. The four are from one study, by way of a later paper's figure, of films rich in H whose ratio we took to be 1:1:1, and don't lie on one line: deuterium's slope up to 200 °C is 0.89 eV, and H's from 300 °C is 1.29. In crystalline ZnO, where we set no bar as measured slopes disagree, HSE06's diffusivity at 300 °C was about 85 times two measured ones, which traps may lower. Models of films' anneals and transistors' drift that were built on like calculations have missed their tests against measurements.", "cell": {"atoms": "In60 Ga6 Zn6 O105", "side_Å": 13.35, "film's_density_g/cm³": 6.57}, "site": "cell 5, site 95, an O that was chosen at random, apart from its cell's others", "charges": [{"charge": "+1", "start": {"hydrogen_is": "a hydroxyl", "hydrogen": [{"nearest_O_Å": 0.979, "next_O_Å": 1.94, "between_those_O_Å": 2.85, "nearest_O's_metals": "In at 2.14 Å (6 O), In at 2.18 Å (6 O)", "Bader_charge_e": 0.6}]}, "search": "34 relaxations at neighbouring places, 32 NEBs and 31 saddles", "hops": [{"hop": "the proton moves to another O", "saddles_on_the_way": 2, "at_the_highest": "a rearrangement on the way", "H_moves_Å": [0.89], "film's_change": {"furthest_move": "In by 2.48 Å", "move_over_0.5_Å": "3 In and 3 O", "bonds_broken": "5 In–O", "bonds_made": "8 In–O"}, "saddle": {"its_unstable_mode_moves_most": "In", "hydrogen": [{"nearest_O_Å": 0.976, "next_O_Å": 2.0, "between_those_O_Å": 2.75, "nearest_O's_metals": "In at 2.25 Å (6 O), In at 2.27 Å (6 O), In at 2.47 Å (4 O)", "Bader_charge_e": 0.58}], "moving_O's_metals": "Ga at 1.82 Å (5 O), In at 2.12 Å (5 O), In at 2.17 Å (5 O)", "atoms_within_3.5_Å_of_the_moving_O_xyz": "O 0.00 0.00 0.00; Ga 1.61 -0.84 0.08; In -0.38 1.96 0.72; In -1.32 -1.70 -0.23; O 0.63 -2.28 -1.01; O -2.39 1.39 0.22; In -0.84 0.58 -2.71; O 2.64 0.28 1.40; O -0.71 1.20 2.67; O -1.62 -1.19 -2.26; O 2.79 -0.31 -1.24; O 0.70 2.86 -0.86; O -2.29 -1.37 1.53; O 2.35 -2.28 1.11", "imaginary_wavenumber_cm⁻¹": 76}, "end": {"hydrogen_is": "a hydroxyl", "hydrogen": [{"nearest_O_Å": 0.981, "next_O_Å": 1.93, "between_those_O_Å": 2.85, "nearest_O's_metals": "In at 2.23 Å (6 O), In at 2.28 Å (6 O), In at 2.29 Å (6 O)", "Bader_charge_e": 0.62}]}, "end_over_the_start_eV": {"r²SCAN": 0.19, "HSE06": 0.28, "DD-PBE0": 0.28, "HISS": 0.4, "HSE06, relaxed": 0.3}, "barrier_eV": {"r²SCAN": 1.06, "HSE06": 1.05, "DD-PBE0": 1.05, "HISS": 1.08, "HSE06, relaxed": 1.08}, "barrier's_range_across_methods": {"eV": 0.03, "percent_of_their_mean": 2}, "zero-point_change_eV": 0.01, "rates": {"100 °C": {"prefactor_THz": 2.5, "log10_of_the_rate_per_second": {"r²SCAN": -1.9, "HSE06": -1.8, "DD-PBE0": -1.9, "HISS": -2.2, "HSE06, relaxed": -2.2}, "range_in_decades": 0.3, "H's_rate_over_D's": 1.0}, "250 °C": {"prefactor_THz": 2.7, "log10_of_the_rate_per_second": {"r²SCAN": 2.3, "HSE06": 2.3, "DD-PBE0": 2.3, "HISS": 2.0, "HSE06, relaxed": 2.0}, "range_in_decades": 0.2, "H's_rate_over_D's": 1.0}, "400 °C": {"prefactor_THz": 2.8, "log10_of_the_rate_per_second": {"r²SCAN": 4.5, "HSE06": 4.6, "DD-PBE0": 4.6, "HISS": 4.4, "HSE06, relaxed": 4.4}, "range_in_decades": 0.2, "H's_rate_over_D's": 1.0}}}], "notes": ["The search ended while the defect was still finding lower forms, so few of this one's hops were tried."]}, {"charge": "−1", "start": {"hydrogen_is": "H on metal", "hydrogen": [{"nearest_O_Å": 2.435, "its_metals": "Zn at 1.85 Å (5 O), Ga at 1.97 Å (4 O), In at 2.08 Å (5 O)", "Bader_charge_e": -0.51}]}, "search": "22 relaxations at neighbouring places, 11 NEBs and 18 saddles", "ionising": "It can give electrons to the conduction band, as it becomes a hydroxyl. In r²SCAN the lowest such way found has its top 1.10 eV over the start. That is only an upper bound, and has no rate, since the band lies well over its true edge at this k-point.", "hops": "None with a converged saddle and its electrons trapped all the way was found within about 2.5 eV, which doesn't show that there is none."}], "note_on_the_runs": "A run of rough relaxations has up to four, with the time of all and the steps of the longest.", "run_times": ["rough r²SCAN relaxations of a search, in our DFT code, 11 runs (178 atoms): 59 to 629 s each on 8 vCPUs (AMD EPYC, Intel Xeon).", "rough r²SCAN bands, with their saddles and descents, in our DFT code, 43 runs (178 atoms): 96 to 2,748 s each on 8 vCPUs (AMD EPYC, Intel Xeon).", "rough r²SCAN relaxations of a search, in our DFT code, 5 runs (178 atoms): 127 to 801 s each on 4 vCPUs (AMD EPYC).", "r²SCAN saddle search and single point, in our DFT code, 2 runs (178 atoms): 503 to 1,406 s each on 8 vCPUs (Intel Xeon).", "single points in HSE06, DD-PBE0, HISS, with the search for lower states, in our DFT code, 2 runs (178 atoms): 42 to 43 s each on one H100.", "HSE06 saddle search and single point, in our DFT code (178 atoms): 42 s on one H100.", "r²SCAN relaxation and single point, in our DFT code (178 atoms): 227 s on 8 vCPUs (AMD EPYC).", "HSE06 relaxation and single point, in our DFT code (178 atoms): 33 s on one H100.", "the whole cell's rough r²SCAN force constants, by finite differences, in our DFT code, 3 runs (178 atoms): 223 to 246 s each on one H100.", "single points in r²SCAN, HSE06, DD-PBE0, HISS, with the search for lower states, in our DFT code, 2 runs (178 atoms): 49 to 55 s each on one H100."]}